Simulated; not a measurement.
{"formula": "Bi6SeO12", "space_group": "R-3", "property": "Seebeck coefficient against doping and temperature", "of": {"carriers": "electrons"}, "method": {"name": "Boltzmann equation at a constant relaxation time, on r²SCAN's bands with spin–orbit coupling", "program": "The DFT code and BoltzTraP2 26.3.1", "known_error": "In our only tests with gaps over 1 eV in r²SCAN, on three oxides and TiCoSb, whose gaps reach 2.2 eV, it fell short of all 14 measured coefficients, typically by a third."}, "notes": ["BoltzTraP2 interpolated the bands from 211 k-points that symmetry leaves distinct, and misses further points near the edges by about 2 meV.", "Each mass is that of one parabolic band with as many electrons and the same conductivity or Seebeck coefficient.", "The values without an axis are for grains of all orientations side by side.", "While one sign of carrier conducts, the coefficient depends on how the relaxation time changes with energy, and not on its length. The second set of values has scattering in proportion to the density of states, which in doped crystals missed measurements by more, nearly always falling short, and sometimes had the wrong sign.", "The highest power factor is sought among the dopings of 10¹⁷ to 10²¹ per cm³ that give the coefficient the carriers' own sign, and leave the Fermi level within 0.5 eV of the gap.", "Doping only moves the Fermi level in the static crystal's bands, which is crude at 10²¹ per cm³. Phonon drag and polarons are left out, and whether the crystal can be so doped or so heated isn't calculated.", "The remaining notes are on the crystal's structure and ground state.", "With spin–orbit coupling a gap in r²SCAN is usually too narrow, so it needn't be nearer the real one than the gap without."], "structure": {"cell": {"a": 10.412, "c": 9.186}, "sites": [["Bi", "18f", 0.0471, 0.2372, 0.6597], ["Se", "3a", 0, 0, 0], ["O", "18f", 0.0363, 0.161, 0.8894], ["O", "18f", 0.0399, 0.203, 0.3922]], "relaxed_in": "r²SCAN", "starting_structure": "a calculated one from the Alexandria database"}, "values": {"net_doping_per_cm3": [1e+18, 1e+19, 1e+20, 1e+21], "seebeck_coefficient_microvolt_per_K": {"300 K": [-600, -402, -204, -43], "600 K": [-662, -464, -266, -80], "900 K": [-696, -497, -299, -103]}, "seebeck_coefficient_with_scattering_by_density_of_states_microvolt_per_K": {"300 K": [-584, -385, -188, -12], "600 K": [-635, -437, -238, -38], "900 K": [-665, -466, -267, -66]}, "seebeck_coefficient_by_axis_microvolt_per_K": {"a": {"300 K": [-637, -438, -238, -55], "600 K": [-690, -492, -293, -95], "900 K": [-717, -518, -320, -118]}, "c": {"300 K": [-592, -393, -196, -37], "600 K": [-653, -454, -257, -73], "900 K": [-688, -489, -291, -97]}}, "conductivity_over_relaxation_time_1e18_per_ohm_m_s": {"300 K": [0.024, 0.24, 2.4, 19], "600 K": [0.021, 0.21, 2.1, 16], "900 K": [0.017, 0.17, 1.7, 13]}, "conductivity_over_relaxation_time_by_axis_1e18_per_ohm_m_s": {"a": {"300 K": [0.0067, 0.068, 0.73, 8.9], "600 K": [0.0077, 0.078, 0.79, 7.6], "900 K": [0.0071, 0.071, 0.71, 6.2]}, "c": {"300 K": [0.059, 0.59, 5.7, 40], "600 K": [0.049, 0.48, 4.7, 34], "900 K": [0.038, 0.38, 3.7, 27]}}, "fermi_level_above_the_conduction_band_bottom_eV": {"300 K": [-0.13, -0.07, 0.0, 0.15], "600 K": [-0.3, -0.18, -0.05, 0.13], "900 K": [-0.49, -0.31, -0.12, 0.1]}, "conductivity_mass_in_electron_masses": {"300 K": [1.2, 1.2, 1.2, 1.5], "600 K": [1.3, 1.3, 1.3, 1.7], "900 K": [1.6, 1.6, 1.7, 2.1]}, "seebeck_mass_in_electron_masses": {"300 K": [2.3, 2.3, 2.1, 1.4], "600 K": [1.8, 1.8, 1.8, 1.4], "900 K": [1.6, 1.6, 1.6, 1.2]}, "highest_power_factor_over_relaxation_time_1e10_W_per_m_K2_s": {"300 K": 10, "600 K": 18, "900 K": 20}, "doping_at_that_power_factor_per_cm3": {"300 K": 2e+20, "600 K": 3e+20, "900 K": 4e+20}, "seebeck_coefficient_at_that_power_factor_microvolt_per_K": {"300 K": -169, "600 K": -178, "900 K": -187}, "gap_of_these_bands_eV": 2.16}, "ground_state": {"method": "r²SCAN", "program": "dft", "energy_above_hull_meV_per_atom": 103, "magnetic_order": "none"}, "notes_on_the_results": {"notes": ["The bands have a gap of 2.16 eV, against a gap of 2.29 eV without spin–orbit coupling.", "Within 0.3 eV of their bottom, the conduction bands have minima at the zone-boundary point k = (0, 1, 0.5) (one valley). Here k is in the reciprocal axes of the conventional cell. Valleys with a barrier of under 15 meV between them count as one.", "The remaining notes are on the crystal's structure and ground state.", "Without spin–orbit coupling, a wide gap in r²SCAN of an oxide of Bi is typically within about 10% of the measured edge of absorption."]}, "run_times": {"this_property": ["r²SCAN+SOC single point with band energies, 3 runs (19 atoms, 54 k-points): from 23 s (bands at 30 k-points) to 68 s (bands at 153 k-points) on 16 vCPUs (AMD EPYC), summing to 2.1 min.", "BoltzTraP2, band interpolation and Boltzmann transport (19 atoms, 15 bands, 211 irreducible k-points): 5 s on 4 vCPUs (AMD EPYC).", "BoltzTraP2, band interpolation and search for valleys (19 atoms, 15 bands, 211 irreducible k-points): 2 s on 4 vCPUs (AMD EPYC).", "Together these used 34 vCPU-minutes."]}}